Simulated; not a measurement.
{"series": "MoBr4* → MoBr3* + Br* on Mo₃Si(110)", "what_changes": "the layer that covers the face", "about": "These values are gathered from the members' own records, and the series may have further members that aren't given here. A pair of members is compared in the methods that have both. The methods disagree on it if two put it in opposite orders, each by more than any stated margin, and it's otherwise too close to tell if one is within that margin. Signs are counted likewise. A percentage is null where the mean size is within the margin. Agreement between methods doesn't show that they're right.", "quantities": [{"quantity": "the top above the free molecule, in eV", "methods_and_checks": ["Plane-wave PAW DFT. rev-vdW-DF2 made the structures and vibrations, from starts that learned potentials proposed, and r²SCAN+rVV10, optB88-vdW and RPBE are single points on those structures. optB88-vdW is close kin to rev-vdW-DF2, so their agreement shows little. RPBE has no dispersion, so it binds large fragments too weakly, to the slab and to each other. A star marks what is adsorbed. Energies are electronic, with no zero-point energy unless they say so. PET-MAD ran with D3 dispersion. A covered cell keeps its whole layer, and no barrier to getting through that is counted. Against 15 barriers of small molecules on Ru, Rh, Ir and NiAl, derived from measurements (three are those of functionals that match molecular beams, one of them RPBE), the mean absolute error was 0.41 eV (46% of the mean size) in rev-vdW-DF2, 0.50 (55%) in r²SCAN+rVV10, 0.35 (39%) in optB88-vdW and 0.16 (18%) in RPBE. On average rev-vdW-DF2 put the 7 from the gas 0.56 eV (77%) too low, the 5 splittings on the surface 0.29 eV (31%) too low and the 3 recombinations 0.28 eV (22%) too high. In rev-vdW-DF2, 29 differences between them of over 0.2 eV (0.87 on average) were 58% off, and 86% had the right sign. So rev-vdW-DF2 missed our pass mark (0.2 eV and 25%, with differences under 50% off and 85% right in sign). RPBE met it. Trends between faces are barely tested. No measured case had a halogen, a precursor or a large ligand, or was on Mo or a silicide. That check is of clean faces. Among spectators only two values were checked, water's binding among O on Ru and CO's barrier to burning among O on Rh (with 0.44 of a layer, against the measured 0.5), and the mean absolute error was 0.18 eV (20% of the mean size) in rev-vdW-DF2, 0.33 (37%) in r²SCAN+rVV10, 0.18 (21%) in optB88-vdW and 0.27 (30%) in RPBE. These are too few for a pass."], "members": [{"member": "none", "rev-vdW-DF2": -3.44, "r²SCAN+rVV10": -3.16, "optB88-vdW": -3.29, "RPBE": -1.42}, {"member": "N(CH3)2*, 5 in the cell, or 3.7 a nm²", "note": "Its own record lists doubts. ", "rev-vdW-DF2": -2.02, "r²SCAN+rVV10": -2.01, "optB88-vdW": -1.91, "RPBE": 1.14}, {"member": "I*, 8 in the cell, or 5.9 a nm²", "note": "Its own record lists doubts.", "rev-vdW-DF2": 0.13, "r²SCAN+rVV10": 0.14, "optB88-vdW": 0.01, "RPBE": 1.56}, {"member": "Br*, 10 in the cell, or 7.4 a nm²", "note": "Its own record lists doubts.", "rev-vdW-DF2": 1.48, "r²SCAN+rVV10": 1.94, "optB88-vdW": 1.88, "RPBE": 4.95}, {"member": "CH3*, 10 in the cell, or 7.4 a nm²", "note": "On the lowest proposed path DFT found no saddle, and its start relaxed straight to the products. Its own record lists doubts. ", "rev-vdW-DF2": 0.16, "r²SCAN+rVV10": 0.19, "optB88-vdW": 0.42, "RPBE": 3.51}, {"member": "Cl*, 10 in the cell, or 7.4 a nm²", "note": "Its own record lists doubts. ", "rev-vdW-DF2": -0.55, "r²SCAN+rVV10": -0.64, "optB88-vdW": -0.66, "RPBE": 0.85}, {"member": "Si*, 12 in the cell, or 8.9 a nm²", "note": "Its own record lists doubts.", "rev-vdW-DF2": -2.61, "r²SCAN+rVV10": -2.58, "optB88-vdW": -2.4, "RPBE": -0.79}, {"member": "H*, 20 in the cell, or 14.8 a nm²", "note": "Its own record lists doubts. ", "rev-vdW-DF2": -2.76, "r²SCAN+rVV10": -2.75, "optB88-vdW": -2.51, "RPBE": -0.62}, {"member": "Mo*, 24 in the cell, or 17.7 a nm²", "note": "On the lowest proposed path DFT found no saddle, and its start relaxed straight to the products. Its own record lists doubts.", "r²SCAN+rVV10": -8.49, "optB88-vdW": -7.97, "RPBE": -6.0}]}]}